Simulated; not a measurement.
{"formula": "Li2PuSbSe4", "space_group": "P2/m", "property": "magnetic ground state among collinear orders", "method": {"name": "r²SCAN", "program": "dft", "known_error": "On compounds of Ce, Yb and the actinides in our tests, it told rightly whether a magnet has a net moment or is an antiferromagnet in 29 of 41, and gave moments to 30 of 43 that have no magnetic order."}, "notes": ["The moments are spins alone, and a site's is that within a sphere whose radius is about 0.4 of its atom's shortest bond.", "The values with spin–orbit coupling rest on a further run, with no atom moved and the spins started along c. All the others leave it out. A small change in an actinide's spin doesn't show that the coupling matters little.", "A partly filled 5f shell has several states in r²SCAN, and a calculation can end in one that is up to 0.1 eV per atom above the lowest, with another gap and another ranking of the magnetic orders.", "The moments on plutonium are the spins alone, without the orbital moment, which opposes the spin and is usually as large or larger. The real moments on plutonium, and their order, may be quite different, or they may vanish. With five 5f electrons plutonium's real moment is about 1 μB at most, and with six it is zero, so a larger spin here doesn't mean a larger real moment.", "r²SCAN puts the filled 5f levels of plutonium too high and the empty ones too low, so the real gap may be much wider than r²SCAN's.", "With spin–orbit coupling a gap in r²SCAN is usually too narrow, so it needn't be nearer the real one than the gap without."], "caution": "Some of these results are doubtful; see the notes after them.", "values": {"magnetic_order": "antiferromagnetic", "kind_of_order_is_decided_in_this_method": true, "net_moment_μB_per_formula_unit": 0.0, "site_moments_μB": {"Pu": [4.81, -4.81]}, "with_spin_orbit": {"sizes_of_spin_moments_μB": {"Pu": 4.62}}, "without_it_on_the_same_k_points": {"sizes_of_spin_moments_μB": {"Pu": 4.81}}, "list_of_orders": [{"order": "the ground state's order (spins opposed in all of the Pu–Pu pairs at 4.13 Å, none at 6.92 Å and all at 7.14 Å)", "energy_meV_per_magnetic_atom": -2.6}, {"order": "spins opposed in all of the Pu–Pu pairs at 4.13 Å, all at 6.92 Å and none at 7.14 Å", "energy_meV_per_magnetic_atom": -2.5}, {"order": "spins opposed in none of the Pu–Pu pairs at 4.13 Å, none at 6.92 Å and all at 7.14 Å", "energy_meV_per_magnetic_atom": -2.1}, {"order": "spins opposed in all of the Pu–Pu pairs at 4.13 Å, all at 6.92 Å and all at 7.14 Å", "energy_meV_per_magnetic_atom": -2.0}, {"order": "parallel spins", "energy_meV_per_magnetic_atom": 0}]}, "structure": {"cell": {"a": 6.92, "b": 4.127, "c": 7.143, "beta": 110.36}, "sites": [["Li", "1a", 0, 0, 0], ["Li", "1f", 0, 0.5, 0.5], ["Pu", "1e", 0.5, 0.5, 0], ["Sb", "1g", 0.5, 0, 0.5], ["Se", "2m", 0.2437, 0, 0.7432], ["Se", "2n", 0.2445, 0.5, 0.2506]], "relaxed_in": "r²SCAN", "starting_structure": "a calculated one from the Alexandria database"}, "ground_state": {"method": "r²SCAN", "program": "dft", "energy_above_hull_meV_per_atom": 12}, "notes_on_the_results": {"notes": ["By their coarse meshes of k-points, the list's energies can be several meV off.", "Spins are opposed in all of the Pu–Pu pairs at 4.13 Å. The spins form alternating (011) layers, 3.5 Å apart.", "This is the lowest state found from eight collinear starts. The list's distances and energies, per Pu, are from rougher runs with fewer k-points, on the structure relaxed from parallel spins. With the full k-points, and relaxed only where that promised a gain, this state lies 2.4 meV per Pu below parallel spins. Relaxing this order promised next to no gain, so its structure is the one to which the parallel start relaxed. The list leaves out further states, from −2.0 up."]}}